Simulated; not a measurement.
{"formula": "TiNbO4", "space_group": "Cm", "property": "surface energy and work function", "of": {"face": "(0 1 0)", "termination": "O, with 2 O at 0.10 Å beneath it as cut"}, "method": {"name": "r²SCAN on a slab", "program": "dft", "known_error": "In our r²SCAN tests on four faces of Fe and Ni, work functions were 0.25 to 1.0 eV too low, and Fe's mean surface energy matched measurement; other magnets' are untested."}, "notes": ["The slab was started in the crystal's magnetic order, and no other was tried at the face.", "The surface stress is rough: in our test on one face of a metal, it went from 0.8 to 1.9 N/m with the mesh and the thickness.", "The moments are sizes, for each element's outermost atoms, however deep those lie. Each is within a sphere whose radius is about 0.4 of its atom's shortest bond, so a change in that bond at the face changes the value by that alone.", "The cut breaks 6.7 Ti–O (1.92 to 2.00 Å) and 3.3 Nb–O (2.01 Å) bonds per nm², for the two new faces together.", "The slab's atoms weren't shaken in DFT, so any distortion that orders the orbitals at the face may have been missed. In our tests with a U on six faces whose ions have a choice of orbitals, shaking lowered two surface energies, by 12 and 23%.", "The slab is bare and stoichiometric. A learned potential (PET-OMat) chose its cut and starting positions, from which r²SCAN relaxed it, with its middle held. A reconstruction may have been missed, and no other thickness was tried.", "The remaining notes are on the crystal's structure and ground state.", "Without a U, r²SCAN can turn an insulating oxide or halide with moments into a metal.", "r²SCAN can give a metal moments that are too large, or that the real one lacks, and can choose the wrong order."], "caution": "Some of these results are doubtful; see the notes after them.", "structure": {"cell": {"a": 8.993, "b": 6.694, "c": 7.334, "beta": 114.33}, "sites": [["Ti", "2a", 0, 0, 0], ["Ti", "2a", 0.0275, 0, 0.5329], ["Ti", "2a", 0.3323, 0, 0.8425], ["Nb", "2a", 0.3523, 0, 0.3507], ["Nb", "2a", 0.6706, 0, 0.6633], ["Nb", "2a", 0.6818, 0, 0.1677], ["O", "2a", 0.1077, 0, 0.8204], ["O", "2a", 0.2431, 0, 0.5444], ["O", "2a", 0.4426, 0, 0.1485], ["O", "2a", 0.5758, 0, 0.8786], ["O", "2a", 0.7692, 0, 0.4757], ["O", "2a", 0.9045, 0, 0.2134], ["O", "4b", -0.0023, 0.2838, 0.51], ["O", "4b", 0.1673, 0.2002, 0.1762], ["O", "4b", 0.3455, 0.2981, 0.8513]], "relaxed_in": "r²SCAN", "starting_structure": "a calculated one from the Alexandria database", "slab": {"atoms": 144, "thickness_A": 13.4, "surface_cell": {"a": 8.99, "b": 13.69, "gamma": 77.6}}}, "values": {"surface_energy_J_per_m2": 0.75, "work_function_eV": 4.3, "tensile_surface_stress_averaged_over_directions_N_per_m": 0.8, "outer_atoms_move_out_from_slab_middle_A": {"O": -0.15}, "moment_within_spheres_of_topmost_atoms_μB": {"Ti": {"least": 0.09, "greatest": 0.42}}, "their_moment_within_spheres_in_the_crystal_μB": {"Ti": {"least": 0.03, "greatest": 0.38}}}, "ground_state": {"method": "r²SCAN", "program": "dft", "energy_above_hull_meV_per_atom": 22, "magnetic_order": "antiferromagnetic"}, "notes_on_the_results": {"notes": ["In r²SCAN+U (U = 1.4 eV on Ti) the crystal has a gap of 0.15 eV. Here it's relaxed and cut without the U, which our slabs keep only for closed shells, or for magnets with a clear gap. The slab's d or f electrons may still have settled in other orbitals than the crystal's, which isn't checked directly."]}, "run_times": {"this_property": ["The learned potential PET-OMat, first guess at the structure, which DFT may not use (36 atoms): 14 s on 4 vCPUs (AMD EPYC).", "The learned potential PET-OMat, screening and relaxations of candidate slabs, 5 runs: from 16 s (at most 96 atoms) to 14 min (at most 171 atoms, 10 faces) on 16 vCPUs (AMD EPYC), summing to 33 min.", "r²SCAN relaxation in a fixed cell (144 atoms, 15 k-points, spin-polarised, cell with vacuum, 8 steps): 5.5 min on 32 vCPUs (Intel Xeon).", "r²SCAN relaxation in a fixed cell, 6 runs (spin-polarised, cell with vacuum): from 4.7 min (36 atoms, 49 k-points, 11 steps) to 36 min (108 atoms, 21 k-points, 16 steps) on 16 vCPUs (Intel Xeon), summing to 97 min.", "r²SCAN single point, 2 runs (spin-polarised): 4.3 min (72 atoms, 250 k-points) and 9.7 min (144 atoms, 28 k-points, cell with vacuum) on 32 vCPUs (Intel Xeon).", "r²SCAN single point, 9 runs (spin-polarised): from 3.6 min (36 atoms, 500 k-points) to 26 min (108 atoms, 40 k-points, cell with vacuum) on 16 vCPUs (Intel Xeon), summing to 93 min.", "Together these used 70 vCPU-hours.", "These runs were for 6 cuts of its faces together."]}}